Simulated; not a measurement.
{"formula": "CaLaO2I", "space_group": "P2_1/m", "property": "electric field gradients and quadrupole couplings", "method": {"name": "r²SCAN+rVV10", "program": "dft", "known_error": "In our tests on 74 crystals, 83 quadrupole couplings of various elements lay typically 10% from the measured ones, and within 25% four times in five, though small ones can be far off."}, "notes": ["The gradients are for atoms at rest. Vzz is the tensor's principal value of largest size. A coupling is the size of eQVzz/h, for the isotope's tabulated quadrupole moment Q (Stone, IAEA, INDC(NDS)-0833, 2021). A site's number counts its element's sites in the structure's order.", "Spin–orbit coupling is left out, which can move the gradients at and beside I. In our tests it moved some heavy elements' by next to nothing, and Bi's in Bi₂Se₃ by over half.", "The remaining notes are on the crystal's structure and ground state.", "The gap in r²SCAN+rVV10 is typically 20 to 30% too narrow, by our tests."], "caution": "Some of these results are doubtful; see the notes after them.", "structure": {"cell": {"a": 7.103, "b": 4.276, "c": 8.133, "beta": 103.99}, "sites": [["Ca", "2e", 0.1288, 0.25, 0.4067], ["La", "2e", 0.1562, 0.25, 0.9005], ["O", "2e", 0.9826, 0.25, 0.1143], ["O", "2e", 0.992, 0.25, 0.6306], ["I", "2e", 0.5352, 0.25, 0.2704]], "relaxed_in": "r²SCAN+rVV10", "starting_structure": "a calculated one from the Alexandria database"}, "values": {"sites": {"Ca": {"Vzz_1e21_V_per_m2": 5.43, "asymmetry": 0.19, "isotope": "43Ca", "quadrupole_coupling_size_MHz": 5.36, "highest_NQR_line_MHz": 1.14}, "La": {"Vzz_1e21_V_per_m2": 13.0, "asymmetry": 0.02, "isotope": "139La", "quadrupole_coupling_size_MHz": 65.0, "highest_NQR_line_MHz": 13.9}, "O1": {"Vzz_1e21_V_per_m2": 1.0, "asymmetry": 0.25, "isotope": "17O", "quadrupole_coupling_size_MHz": 0.622, "highest_NQR_line_MHz": 0.184}, "O2": {"Vzz_1e21_V_per_m2": 1.71, "asymmetry": 0.56, "isotope": "17O", "quadrupole_coupling_size_MHz": 1.06, "highest_NQR_line_MHz": 0.302}, "I": {"Vzz_1e21_V_per_m2": 4.81, "asymmetry": 0.98, "isotope": "127I", "quadrupole_coupling_size_MHz": 80.0, "highest_NQR_line_MHz": 21.2}}}, "ground_state": {"method": "r²SCAN+rVV10", "program": "dft", "energy_above_hull_meV_per_atom": 68, "magnetic_order": "none"}, "notes_on_the_results": {"notes": ["By Löwdin's projections, I's p orbital along the axis of Vzz holds 1.80 electrons, and the two across it 1.81 each on average. These counts move charge from anions to cations, so they compare only between sites with like neighbours, and to about 0.03 electron. In our tests an imbalance of under 0.2 electron followed the gradient poorly.", "Where the asymmetry is near 1, Vzz's sign and axis say little."]}, "run_times": {"this_property": ["r²SCAN+rVV10 single point with electric field gradients (10 atoms, 168 k-points): 10 s on 16 vCPUs (Intel Xeon).", "r²SCAN+rVV10 single point (10 atoms, 168 k-points): 12 s on 16 vCPUs (Intel Xeon).", "Together these used 5.9 vCPU-minutes."]}}